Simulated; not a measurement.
{"formula": "Cr2As", "space_group": "P4/nmm", "property": "vacancy", "of": {"defect": "As vacancy", "ends_as": "Cr on As's site beside a vacancy of Cr", "charge": 0}, "method": {"name": "r²SCAN supercell, relaxed in a fixed cell", "program": "dft", "known_error": "In 25 pure metals the vacancy's energy was 0.3 eV from the measured one on average and up to 1.1 eV off; no alloy or metallic compound was checked, and of magnetic compounds only two oxides, whose O vacancies were 0.3 and 0.9 eV too high."}, "notes": ["It is in an antiferromagnetic supercell of 48 atoms that repeats every 9.9 Å.", "In the compound the chemical potential of As is at most its element's, and wherever it is lower, the vacancy costs less by as much.", "The remaining notes are on the crystal's structure and ground state.", "r²SCAN puts the magnetic metals Cr, Fe and Co too low in energy beside many of their compounds, so one that has been made can seem unstable, most of all where that element is among its competing phases.", "A non-collinear magnetic order, of which none was calculated, may be lower.", "r²SCAN can give a metal moments that are too large, or that the real one lacks, and can choose the wrong order.", "r²SCAN's large moments on Cr made several metals' volumes over 5% too large in our tests."], "caution": "The crystal's structure or ground state is in some doubt; see the notes after the results.", "values": {"formation_energy_with_its_atom_put_in_its_element_eV": 2.55, "the_same_with_no_atom_moved_eV": 2.94, "element_as": "black As (space group Cmce, not its usual form)", "change_of_net_moment_muB": 0.0}, "structure": {"origin_choice": 2, "cell": {"a": 3.795, "c": 6.491}, "sites": [["Cr", "2a", 0.75, 0.25, 0], ["Cr", "2c", 0.25, 0.25, 0.3376], ["As", "2c", 0.25, 0.25, 0.7251]], "relaxed_in": "r²SCAN", "starting_structure": "a measured one from the Crystallography Open Database"}, "ground_state": {"method": "r²SCAN", "program": "dft", "energy_above_hull_meV_per_atom": 74, "magnetic_order": "antiferromagnetic"}, "notes_on_the_results": {"notes": ["Relaxing moves the nearest atoms: 9 Cr by between 1.96 Å inwards and 0.06 Å outwards. One Cr atom moves into the empty site and leaves its own, so the defect is an antisite beside a vacancy of Cr. The distances that shorten by 0.4 Å or more, to under 3.6 Å, are 4 Cr–Cr from 3.41 to 2.75 Å, 2 Cr–Cr from 4.72 to 2.82 Å and 2 Cr–Cr from 4.68 to 2.96 Å.", "A learned potential (PET-OMat) gave DFT its first guess. It also pushed the atoms around this vacancy to look for other minima, and the lowest that it reached in that way led DFT to the form that counts. Such a search can miss a still lower one. Also relaxed: the same site from its first guess, 0.26 eV higher (its largest move is Cr's 0.16 Å). That comparison is only on the relaxation's coarser k-points.", "The remaining notes are on the crystal's structure and ground state.", "Its volume ends 14% larger than in the measured structure from which it began, which is beyond the usual error.", "In its magnetic order, a distortion strains the crystal by up to 1.8% and shifts atoms by up to 0.03 Å, which is averaged out in the structure that is given."]}, "run_times": {"this_property": ["The learned potential PET-OMat, relaxations of a supercell with a vacancy (47 atoms, 1 defect position): 51 s on 16 vCPUs (AMD EPYC).", "r²SCAN relaxation in a fixed cell, 3 runs (3×3×3 k-mesh, spin-polarised): from 71 s (48 atoms, 4 steps) to 1.9 min (47 atoms, 7 steps) on 16 vCPUs (AMD EPYC), summing to 4.3 min.", "r²SCAN single point, 3 runs (spin-polarised): from 21 s (6 atoms, 1,728 k-points) to 3.6 min (47 atoms, 6×6×6 k-mesh) on 16 vCPUs (AMD EPYC), summing to 4.8 min.", "r²SCAN single point (6 atoms, 216 k-points, spin-polarised): 15 s on 4 vCPUs (AMD EPYC).", "Together these used 2.7 vCPU-hours.", "Its runs, timed or not, include those on the perfect crystal, but not any shared ones behind its element's energy."]}}